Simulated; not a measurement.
{"step": "Al(N(CH3)2)3* + ZrI4* → Al(N(CH3)2)3I* + ZrI3*", "face": "D0₂₃-ZrAl₃(110)", "about": "Part of a network of reactions for the thermal atomic layer deposition of ZrAl3 on itself. The slab was cut from the crystal at rev-vdW-DF2's lattice (a = 4.007, c = 17.296 Å), and is 8.6 Å thick, with its lowest 57% of atoms held and Al outermost. In rev-vdW-DF2 it had the lowest surface energy of 26 endings of 5 low-index faces that aren't polar, each in its smallest cell, at chemical potentials midway between those of the film's equilibria with its two neighbouring solids. In rev-vdW-DF2's tests of this slab with Cl, CO and an adatom, a finer k-mesh than the energies' moved an energy of adsorption by up to 0.03 eV (1.9%), a wider cell (where the site was the same) by 0.01 eV (0.7%), and more held layers by 0.05 eV (3.6%), where the percentages are of those energies' mean size. The film is taken to be this form of the crystal, though it may grow in another, or be amorphous.", "method": "Plane-wave PAW DFT in our DFT code. rev-vdW-DF2 made the structures and vibrations, from starts that learned potentials proposed, and r²SCAN+rVV10, optB88-vdW and RPBE are single points on those structures. optB88-vdW is close kin to rev-vdW-DF2, so their agreement shows little, and RPBE has no dispersion, so it binds large fragments too weakly. A star marks what is adsorbed. Each fragment is alone in its cell on a clean face, where a film that grows is crowded and rough. Energies are electronic, with no zero-point energy unless they say so. The slab is Al110Zr30, with its lowest 80 atoms held, in a cell of 2.45 nm² by 27.5 Å, with a dipole correction. Its k-mesh is 2×2 shifted for structures and 2×2 shifted for energies, which are extrapolated from a Gaussian smearing of 0.2 eV. Each energy had a search for lower electronic states. rev-vdW-DF2's also tested for a magnet, and the other methods have spin only where it found one. Wavenumbers are with the slab held still, so by the reduced mass the stretch of a bond to one of its atoms is too low, by up to about half where that atom is much the lighter. Reactants and products are each at their lowest found, and apart, from runs that aren't among those timed here. For a metal complex that any cycle doses, a whole silane, H2, O2, O3 and N2O, that is only among the forms in which it lands from the gas. Atoms count as bonded within 1.22 times the sum of their covalent radii plus 0.1 Å, and hollows of different stacking aren't told apart.", "search": "The learned potential PET-MAD began 18 scans and 40 guesses with the bonds half made, and refined the lowest, which it also tried at 24 other places. Another learned potential climbed from 32 copies of the lowest tops. DFT tried 2 of the lowest paths, and a lower one may exist. Moves between sites and conformers are taken to be faster than the step. One calculator jumped between all these structures, which is the likely cause of any warning on its trajectory's energy.", "known_errors": ["Against 15 barriers of small molecules on Ru, Rh, Ir and NiAl, derived from measurements (three are those of functionals that match molecular beams, one of them RPBE), the mean absolute error was 0.41 eV (46% of the mean size) in rev-vdW-DF2, 0.50 (55%) in r²SCAN+rVV10, 0.35 (39%) in optB88-vdW and 0.16 (18%) in RPBE. On average rev-vdW-DF2 put the 7 from the gas 0.56 eV (77%) too low, the 5 splittings on the surface 0.29 eV (31%) too low and the 3 recombinations 0.28 eV (22%) too high. In rev-vdW-DF2, 29 differences between them of over 0.2 eV (0.87 on average) were 58% off, and 86% had the right sign. So rev-vdW-DF2 missed our pass mark (0.2 eV and 25%, with differences under 50% off and 85% right in sign). RPBE met it. Trends between faces are barely tested. No measured case had a halogen, a precursor or a large ligand, or was on Mo or a silicide.", "In all 26 whole reactions that were checked against tabulated enthalpies (of metal halides, carbonyls and RuO₄), all four methods put the way from the gaseous precursor to the film too far uphill, by a mean 1.6 to 1.9 eV a molecule (47% to 57% of the mean size). Their spread doesn't show this error, and how it's shared among the steps is unknown.", "A random 162 steps were searched again on PET-MAD alone, about three times as hard and from another seed. In rev-vdW-DF2 its top was over 0.1 eV lower (about 14% of a typical barrier) in 24, and that much higher in 11. Only 10 of the lower ones were converged saddles that lead to the products, and those were at most 0.5 eV lower.", "As a test of the program alone, VASP made r²SCAN+rVV10 single points on the same structures for 1099 steps of smaller fragments without spin. Its barriers differed from our DFT code's by a mean 0.004 eV (0.6% of their mean size), and by at most 0.03."], "outcome": "The top is a saddle that was converged on DFT's forces, with a negative curvature along its mode. DFT relaxations from its two sides gave the structures before and after it. Those could stop at 0.05 eV/Å, so either may be a shelf and no true minimum.", "reaction_energy_eV": {"rev-vdW-DF2": 0.77, "r²SCAN+rVV10": 0.8, "optB88-vdW": 0.64, "RPBE": 0.44, "range": "0.36 eV, 54% of their mean size (0.16 eV without RPBE)", "signs": "agree"}, "in_rev-vdW-DF2": {"apart": {"Al(N(CH3)2)3*": "Al to 2 Al and 1 Zr; N to 1 Al (×2)", "ZrI4*": "Zr to 4 Al and 1 Zr; I to 1 Al (×4)", "Al(N(CH3)2)3I*": "N to 1 Al (×2)", "ZrI3*": "Zr to 5 Al; I to 1 Al (×3)"}, "along_the_path": {"before": {"eV_against_the_top_on_the_structures_mesh": -1.24, "parting_Zr29–I33_Å": 2.9, "forming_Al1–I33_Å": 4.84, "bonded": "Al to 2 Al and 1 Zr; N to 1 Al (×2); Zr to 5 Al; I to 1 Al (×4)"}, "top": {"eV_against_the_top_on_the_structures_mesh": 0.0, "parting_Zr29–I33_Å": 4.65, "forming_Al1–I33_Å": 3.1, "bonded": "N to 1 Al (×2); Zr to 5 Al; I to 1 Al (×4)"}, "after": {"eV_against_the_top_on_the_structures_mesh": -0.35, "parting_Zr29–I33_Å": 5.35, "forming_Al1–I33_Å": 2.64, "bonded": "N to 1 Al (×2); Zr to 5 Al; I to 1 Al (×3)"}}, "at_the_top": {"bonds_to_the_slab_Å": {"N6–Al(s)": [2.07], "N15–Al(s)": [2.0], "Zr29–Al(s)": [2.81, 2.85, 2.95, 3.07, 3.1], "I30–Al(s)": [2.86], "I31–Al(s)": [3.06], "I32–Al(s)": [2.85], "I33–Al(s)": [2.76]}, "own_bonds_Å": {"Al1–N6": 1.99, "C2–N6": 1.49, "N6–C7": 1.5, "Al1–N15": 2.02, "C11–N15": 1.49, "N15–C16": 1.49, "Al1–N24": 1.84, "C20–N24": 1.45, "N24–C25": 1.46, "Zr29–I30": 2.98, "Zr29–I31": 2.83, "Zr29–I32": 2.92, "Al1–I33": 3.1}, "bader_charge_e": -1.71, "bader_charges_e": {"Al1": 2.1, "C2": 0.27, "N6": -1.49, "C7": 0.26, "C11": 0.27, "N15": -1.5, "C16": 0.27, "C20": 0.36, "N24": -1.36, "C25": 0.34, "Zr29": 1.26, "I30": -0.63, "I31": -0.56, "I32": -0.63, "I33": -0.68}, "work_function_eV": {"clean": 4.21, "with_it": 4.14}, "largest_move_of_a_slab_atom_Å": 0.3, "wavenumbers_cm-1": "56i 21 28 32 41 43 48 54 57 62 66 72 79 83 92 95 115 131 141 147 161 172 176 183 189 204 222 223 225 241 251 252 273 278 303 333 338 356 365 392 457 487 511 514 584 856 862 959 991 996 1050 1059 1065 1069 1074 1079 1115 1131 1134 1139 1182 1189 1240 1364 1377 1392 1397 1407 1407 1416 1418 1421 1427 1434 1437 1440 1448 1452 1454 1459 1467 2824 2846 2875 2886 2887 2898 2900 2911 2950 2957 2959 2992 2993 2999 3005 3011 3017 3033"}}, "notes": ["Whatever has over nine atoms other than H is in a wider cell than the rest. Each energy is taken against its own cell's clean slab."], "run_times": ["a search for a fragment's poses with the learned potential PET-MAD (168 atoms): 2,512 s on 16 vCPUs (AMD EPYC).", "a search for a step's saddles with the learned potential PET-MAD (173 atoms): 4,695 s on 16 vCPUs (AMD EPYC).", "rev-vdW-DF2 search for a saddle and its ends in our DFT code, with the learned potential PET-MAD choosing the steps (173 atoms): 8,549 s on 16 vCPUs (AMD EPYC).", "rev-vdW-DF2 relaxation of a slab in our DFT code (140 atoms): 65 s on 16 vCPUs (AMD EPYC).", "rev-vdW-DF2 single point on a slab in our DFT code, with a search for lower electronic states, 3 runs (140 to 173 atoms): 54 to 484 s each on 16 vCPUs (AMD EPYC).", "r²SCAN+rVV10 single point on a slab in our DFT code, with a search for lower electronic states, 2 runs (140 to 173 atoms): 318 to 444 s each on 16 vCPUs (Intel Xeon).", "optB88-vdW single point on a slab in our DFT code, with a search for lower electronic states, 2 runs (140 to 173 atoms): 87 to 319 s each on 16 vCPUs (Intel Xeon).", "RPBE single point on a slab in our DFT code, with a search for lower electronic states, 2 runs (140 to 173 atoms): 33 to 66 s each on 16 vCPUs (AMD EPYC).", "searches for saddles and their ends with a learned potential, and not DFT (173 atoms): 49 s on one shared H100.", "rev-vdW-DF2 force constants of an adsorbate by finite differences in our DFT code, 6 runs (173 atoms): 1,220 to 3,372 s each on 16 vCPUs (AMD EPYC, Intel Xeon)."]}